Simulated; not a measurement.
{"material": "HfN on Ge(110)", "family": "metallic compounds on silicon and germanium", "design": {"semiconductor": "Ge", "face": "(110)", "contact": "HfN"}, "name": "HfN on Ge(110)", "semiconductor": "Ge", "semiconductor_face": "(110)", "contact": "HfN", "contact_structure": "rock salt", "contact_space_group": "Fm-3m", "spin": "none, so any magnetic order is left out", "terminating_element": null, "segregated_element": null, "method": "Periodic cells of alternating semiconductor and contact, each with two interfaces and its own orientation of the contact, which takes the strain. The learned potential PET-MAD chose each cell's endings and arrangement. Our DFT code then relaxed all but the semiconductor's middle in r²SCAN (PAW, 480 eV). A barrier joins r²SCAN's Fermi level to the bulk's HSE06 band edges through the electrostatic potential in that middle, with spin–orbit coupling in the valence edge. It and the interface energy are means of the cell's two interfaces. The interface energy is against the bulk semiconductor and the strained contact, whose strain energy is the learned potential's, at the chemical potentials given, which are in the middle of any range that is left free, and against the pure element for any added atoms. That with no reservoir has each cell at the potentials that favour it least, of those that the two crystals allow. A relaxation has settled once its forces are under 0.12 eV/Å and the next step promises under 0.03 eV, or once they are under 0.35 eV/Å and two steps have gained under 0.03 eV.", "check_against_measurements": {"summary": "This method failed its comparison with measurements on such contacts. Against published barriers of 12 compound contacts on Si and Ge, half of them sputtered nitrides and most with one reading, it was 0.30 eV off (root mean square). The difference between two contacts was 0.36 eV off, which is worse than the 0.26 eV of predicting none, and had the right sign in only 7 of 18 pairs that differ by 0.2 eV or more. Three of the nitrides, including the worst miss, had an amorphous layer at the interface, which the calculation lacks, but it fails without them too. SiGe and interface energies are unchecked. So these values are this method's, and aren't known to be a real contact's.", "properties": {}}, "known_limit": "In the comparison with measurements, six of the seven contacts on Ge whose electron barriers were calculated under 0.35 eV measure 0.49 to 0.60 eV. So a low calculated electron barrier on Ge, or a high one for holes, is probably not a real contact's.", "notes": ["with one cell, the barrier is that of the arrangement found, and another search could give a different one", "every interface is clean and at 0 K; the search lets the outer 3 to 4 Å of each crystal mix, which for a reactive metal can take up most or all of the contact, as that may be only 11 Å thick", "the search is short and can miss the lowest arrangement, and the barriers have no image lowering or band bending", "the k-mesh is shifted to leave out the zone's centre, so states at a band's very edge aren't sampled; a negative barrier means that the Fermi level lies in the band, and its size is rough", "VASP supplied the band edges' small steps from the k-mesh to the true extrema, and the spin–orbit shift"], "caution": "Some of these results are doubtful; see the notes after them.", "electron_barrier_eV": 0.82, "hole_barrier_eV": -0.16, "hse06_band_gap_eV": 0.65, "interface_energy_J_per_m2": 1.06, "interface_energy_with_no_reservoir_J_per_m2": 1.06, "values_are": "means over the cells", "cells_without_a_result": 0, "barrier_standard_error_eV": 0.14, "barrier_standard_error_is": "from the 0.14 eV by which such a contact's cells usually scatter", "chemical_potentials_against_the_elements_eV": {"Ge": 0.0, "Hf": -1.88, "N": -1.88}, "cells": [{"contact_face": "(100)", "contact_strains_percent": [2.4, -3.5], "area_angstrom2": 91.1, "formula": "Ge104Hf54N54", "electron_barrier_eV": 0.82, "hole_barrier_eV": -0.16, "interface_energy_J_per_m2": 1.06, "k_mesh": [4, 4, 1], "largest_force_eV_per_angstrom": 0.112, "relaxation_settled": true, "thickest_mixed_layer_angstrom": 0.0, "contact_atoms": 108, "contact_atoms_over_3.6_angstrom_from_the_semiconductors": 72, "structure_from_the_learned_potential": {"lattice_angstrom": [[8.027, 5.676, 0.0], [-8.027, 5.676, 0.0], [-0.458, -3.489, 41.037]], "species": ["N", "N", "N", "N", "N", "N", "N", "Hf", "Hf", "Hf", "Hf", "Hf", "Hf", "Hf", "N", "Hf", "Hf", "N", "N", "N", "N", "N", "N", "N", "N", "N", "N", "Hf", "Hf", "Hf", "Hf", "Hf", "Hf", "Hf", "Hf", "Hf", "Ge", "Ge", "Ge", "Ge", "Ge", "Ge", "Ge", "Ge", "Ge", "Ge", "Ge", "Ge", "Ge", "Ge", "Ge", "Ge", "Ge", "Ge", "Ge", "Ge", "Ge", "Ge", "Ge", "Ge", "Ge", "Ge", "Ge", "Ge", "Ge", "Ge", "Ge", "Ge", "Ge", "Ge", "Ge", "Ge", "Ge", "Ge", "Ge", "Ge", "Ge", "Ge", "Ge", "Ge", "Ge", "Ge", "Ge", "Ge", "Ge", "Ge", "Ge", "Ge", "Ge", "Ge", "Ge", "Ge", "Ge", "Ge", "Ge", "Ge", "Ge", "Ge", "Ge", "Ge", "Ge", "Ge", "Ge", "Ge", "Ge", "Ge", "Ge", "Ge", "Ge", "Ge", "Ge", "Ge", "Ge", "Ge", "Ge", "Ge", "Ge", "Ge", "Ge", "Ge", "Ge", "Ge", "Ge", "Ge", "Ge", "Ge", "Ge", "Ge", "Ge", "Ge", "Ge", "Ge", "Ge", "Ge", "Ge", "Ge", "Ge", "Ge", "Ge", "Ge", "Hf", "Hf", "Hf", "Hf", "Hf", "Hf", "Hf", "Hf", "Hf", "N", "N", "N", "N", "N", "N", "N", "N", "N", "N", "Hf", "Hf", "Hf", "N", "Hf", "Hf", "Hf", "Hf", "Hf", "Hf", "N", "N", "N", "N", "N", "N", "N", "N", "N", "N", "N", "N", "N", "N", "N", "N", "Hf", "Hf", "Hf", "Hf", "Hf", "Hf", "Hf", "Hf", "Hf", "N", "N", "N", "N", "N", "N", "N", "N", "N", "Hf", "Hf", "Hf", "Hf", "Hf", "Hf", "Hf", "Hf", "Hf"], "cartesian_positions_angstrom": [[1.944, 2.045, -17.065], [0.157, 10.868, -17.06], [3.729, 4.567, -17.054], [-1.628, 8.347, -17.043], [-0.729, 3.936, -17.023], [2.832, 8.978, -17.016], [5.514, 7.094, -17.022], [-2.964, 3.621, -17.133], [0.606, 8.66, -17.13], [5.953, 4.883, -17.137], [-3.854, 8.031, -17.135], [1.492, 4.256, -17.133], [-0.286, 1.739, -17.134], [-5.639, 5.5, -17.127], [-3.411, 5.821, -17.007], [3.277, 6.782, -17.112], [-1.178, 6.133, -17.104], [1.051, 6.458, -16.974], [-2.957, 3.621, -14.979], [0.576, 8.655, -14.962], [1.525, 4.26, -14.961], [-3.856, 8.017, -14.935], [5.947, 4.899, -14.931], [-0.256, 1.716, -14.917], [-5.67, 5.52, -14.908], [3.309, 6.767, -14.894], [-1.197, 6.143, -14.888], [0.15, 10.879, -14.792], [1.951, 2.031, -14.794], [5.522, 7.101, -14.767], [3.726, 4.57, -14.76], [-3.416, 5.816, -14.741], [1.054, 6.461, -14.703], [-1.626, 8.351, -14.742], [-0.719, 3.93, -14.638], [2.823, 8.981, -14.632], [-2.072, 2.743, -12.169], [-3.931, 4.376, -12.166], [0.009, 10.002, -12.115], [2.009, 2.779, -12.094], [4.017, 4.296, -12.026], [1.929, 8.432, -12.072], [-2.026, 8.484, -12.02], [0.078, 4.332, -12.042], [-1.971, 1.446, -10.072], [-4.053, 5.663, -10.065], [-0.0, 11.342, -10.059], [1.994, 1.43, -10.055], [4.043, 5.689, -10.041], [-2.031, 7.088, -10.039], [2.031, 7.095, -10.034], [-0.013, 5.69, -10.026], [-2.002, 2.835, -8.043], [2.015, 2.828, -8.037], [-2.01, 8.505, -8.03], [-4.013, 4.261, -8.043], [-0.006, 9.943, -8.04], [4.019, 4.269, -8.033], [2.003, 8.516, -8.028], [0.008, 4.258, -8.027], [2.007, 7.095, -6.02], [-2.007, 7.095, -6.02], [6.02, 7.095, -6.02], [-6.02, 7.095, -6.02], [-4.013, 5.676, -6.02], [0.0, 0.0, -6.02], [0.0, 5.676, -6.02], [4.013, 5.676, -6.02], [-4.013, 4.257, -4.013], [0.0, 9.932, -4.013], [0.0, 4.257, -4.013], [4.013, 4.257, -4.013], [-2.007, 8.514, -4.013], [2.007, 2.838, -4.013], [2.007, 8.514, -4.013], [-2.007, 2.838, -4.013], [-2.007, 7.095, -2.007], [-6.02, 7.095, -2.007], [2.007, 7.095, -2.007], [6.02, 7.095, -2.007], [-8.027, 5.676, -2.007], [4.013, 5.676, -2.007], [-4.013, 5.676, -2.007], [0.0, 5.676, -2.007], [0.0, 9.932, 0.0], [4.013, 4.257, 0.0], [-4.013, 4.257, 0.0], [0.0, 4.257, 0.0], [2.007, 2.838, 0.0], [-2.007, 2.838, 0.0], [-2.007, 8.514, 0.0], [2.007, 8.514, 0.0], [-6.02, 7.095, 2.007], [6.02, 7.095, 2.007], [-2.007, 7.095, 2.007], [2.007, 7.095, 2.007], [4.013, 5.676, 2.007], [0.0, 5.676, 2.007], [-8.027, 5.676, 2.007], [-4.013, 5.676, 2.007], [4.013, 4.257, 4.013], [0.0, 4.257, 4.013], [0.0, 9.932, 4.013], [-4.013, 4.257, 4.013], [-2.007, 2.838, 4.013], [2.007, 8.514, 4.013], [2.007, 2.838, 4.013], [-2.007, 8.514, 4.013], [6.02, 7.095, 6.02], [2.007, 7.095, 6.02], [-6.02, 7.095, 6.02], [-2.007, 7.095, 6.02], [0.0, 5.676, 6.02], [-4.013, 5.676, 6.02], [4.013, 5.676, 6.02], [0.0, 0.0, 6.02], [0.003, 9.932, 8.028], [-4.011, 4.27, 8.036], [1.998, 2.839, 8.029], [4.008, 4.261, 8.043], [-0.011, 4.268, 8.041], [-2.013, 2.827, 8.032], [2.012, 8.505, 8.037], [-2.009, 8.511, 8.042], [8.006, 5.681, 10.033], [-6.004, 7.089, 10.035], [5.989, 7.081, 10.041], [-3.991, 5.683, 10.05], [-0.005, 5.662, 10.064], [1.989, 7.1, 10.054], [3.968, 5.655, 10.07], [-1.978, 7.117, 10.07], [0.073, 9.993, 12.047], [-2.027, 2.8, 12.022], [-4.013, 4.279, 12.028], [1.92, 2.749, 12.072], [2.004, 8.442, 12.096], [0.0, 4.315, 12.114], [4.087, 4.363, 12.165], [-2.083, 8.406, 12.17], [2.807, 3.284, 14.647], [-0.732, 9.587, 14.654], [1.038, 0.766, 14.704], [-1.643, 2.654, 14.751], [-4.316, 4.55, 14.768], [4.593, 5.793, 14.752], [-2.517, 7.081, 14.77], [1.938, 7.686, 14.798], [0.134, 5.182, 14.8], [6.813, 6.123, 14.89], [-4.733, 6.746, 14.892], [2.342, 5.498, 14.911], [-0.27, 7.368, 14.914], [-2.092, 4.878, 14.927], [4.158, 7.993, 14.934], [1.511, 9.914, 14.955], [0.561, 2.957, 14.965], [5.053, 3.599, 14.978], [1.038, 0.761, 16.978], [6.834, 6.114, 17.109], [-4.764, 6.762, 17.113], [2.372, 5.479, 17.134], [4.601, 5.799, 17.014], [-0.3, 7.392, 17.134], [1.479, 9.911, 17.133], [4.159, 8.009, 17.14], [0.592, 2.962, 17.139], [-2.087, 4.861, 17.14], [5.049, 3.6, 17.136], [-2.526, 7.073, 17.025], [-0.742, 9.591, 17.023], [2.818, 3.281, 17.022], [-1.643, 2.65, 17.052], [-4.31, 4.545, 17.056], [0.143, 5.171, 17.065], [1.931, 7.7, 17.068], [4.16, 8.014, 19.424], [-2.083, 4.858, 19.419], [-0.299, 7.383, 19.413], [6.836, 6.12, 19.405], [0.592, 2.968, 19.43], [2.377, 5.489, 19.416], [1.485, 9.904, 19.413], [-4.759, 6.752, 19.405], [5.052, 3.598, 19.421], [1.037, 0.763, 19.364], [2.82, 3.282, 19.386], [4.606, 5.805, 19.371], [-4.313, 4.548, 19.379], [-2.531, 7.07, 19.371], [-0.745, 9.594, 19.381], [-1.638, 2.649, 19.386], [0.145, 5.174, 19.381], [1.93, 7.697, 19.382], [-1.637, 2.652, 21.637], [0.146, 5.176, 21.627], [1.931, 7.697, 21.63], [1.039, 0.761, 21.612], [2.822, 3.284, 21.632], [4.606, 5.806, 21.618], [-4.313, 4.547, 21.624], [-2.529, 7.066, 21.618], [-0.745, 9.592, 21.622], [-4.76, 6.758, 21.656], [5.05, 3.602, 21.667], [6.836, 6.126, 21.652], [-2.084, 4.857, 21.664], [-0.301, 7.384, 21.661], [1.484, 9.907, 21.659], [0.591, 2.969, 21.678], [2.375, 5.489, 21.659], [4.16, 8.013, 21.672]]}, "structure_relaxed_in_r2scan": {"lattice_angstrom": [[8.027, 5.676, 0.0], [-8.027, 5.676, 0.0], [-0.461, -3.494, 41.04]], "species": ["N", "N", "N", "N", "N", "N", "N", "Hf", "Hf", "Hf", "Hf", "Hf", "Hf", "Hf", "N", "Hf", "Hf", "N", "N", "N", "N", "N", "N", "N", "N", "N", "N", "Hf", "Hf", "Hf", "Hf", "Hf", "Hf", "Hf", "Hf", "Hf", "Ge", "Ge", "Ge", "Ge", "Ge", "Ge", "Ge", "Ge", "Ge", "Ge", "Ge", "Ge", "Ge", "Ge", "Ge", "Ge", "Ge", "Ge", "Ge", "Ge", "Ge", "Ge", "Ge", "Ge", "Ge", "Ge", "Ge", "Ge", "Ge", "Ge", "Ge", "Ge", "Ge", "Ge", "Ge", "Ge", "Ge", "Ge", "Ge", "Ge", "Ge", "Ge", "Ge", "Ge", "Ge", "Ge", "Ge", "Ge", "Ge", "Ge", "Ge", "Ge", "Ge", "Ge", "Ge", "Ge", "Ge", "Ge", "Ge", "Ge", "Ge", "Ge", "Ge", "Ge", "Ge", "Ge", "Ge", "Ge", "Ge", "Ge", "Ge", "Ge", "Ge", "Ge", "Ge", "Ge", "Ge", "Ge", "Ge", "Ge", "Ge", "Ge", "Ge", "Ge", "Ge", "Ge", "Ge", "Ge", "Ge", "Ge", "Ge", "Ge", "Ge", "Ge", "Ge", "Ge", "Ge", "Ge", "Ge", "Ge", "Ge", "Ge", "Ge", "Ge", "Hf", "Hf", "Hf", "Hf", "Hf", "Hf", "Hf", "Hf", "Hf", "N", "N", "N", "N", "N", "N", "N", "N", "N", "N", "Hf", "Hf", "Hf", "N", "Hf", "Hf", "Hf", "Hf", "Hf", "Hf", "N", "N", "N", "N", "N", "N", "N", "N", "N", "N", "N", "N", "N", "N", "N", "N", "Hf", "Hf", "Hf", "Hf", "Hf", "Hf", "Hf", "Hf", "Hf", "N", "N", "N", "N", "N", "N", "N", "N", "N", "Hf", "Hf", "Hf", "Hf", "Hf", "Hf", "Hf", "Hf", "Hf"], "cartesian_positions_angstrom": [[1.945, 2.044, -17.05], [0.155, 10.871, -17.044], [3.731, 4.575, -17.047], [-1.629, 8.34, -17.04], [-0.725, 3.942, -17.027], [2.833, 8.977, -17.019], [5.518, 7.097, -17.016], [-2.96, 3.622, -17.096], [0.607, 8.667, -17.099], [5.956, 4.885, -17.122], [-3.855, 8.038, -17.118], [1.5, 4.254, -17.104], [-0.285, 1.731, -17.119], [-5.638, 5.51, -17.111], [-3.411, 5.824, -17.004], [3.283, 6.775, -17.093], [-1.174, 6.139, -17.082], [1.054, 6.46, -16.979], [-2.951, 3.625, -14.975], [0.564, 8.65, -14.945], [1.538, 4.266, -14.94], [-3.867, 8.022, -14.916], [5.953, 4.903, -14.905], [-0.247, 1.716, -14.895], [-5.678, 5.528, -14.882], [3.316, 6.772, -14.874], [-1.196, 6.143, -14.874], [0.148, 10.867, -14.755], [1.953, 2.042, -14.748], [5.534, 7.122, -14.706], [3.744, 4.581, -14.734], [-3.428, 5.799, -14.681], [1.055, 6.466, -14.61], [-1.642, 8.344, -14.71], [-0.71, 3.943, -14.611], [2.822, 8.978, -14.609], [-2.03, 2.778, -12.16], [-3.97, 4.334, -12.154], [-0.022, 9.989, -12.102], [2.024, 2.774, -12.07], [4.018, 4.312, -12.023], [1.903, 8.406, -12.072], [-2.045, 8.442, -12.014], [0.104, 4.371, -12.046], [-1.97, 1.448, -10.068], [-4.052, 5.65, -10.058], [-0.004, 11.34, -10.049], [1.992, 1.412, -10.041], [4.04, 5.706, -10.033], [-2.031, 7.062, -10.021], [2.022, 7.09, -10.015], [-0.005, 5.691, -10.002], [-2.002, 2.843, -8.036], [2.017, 2.836, -8.034], [-2.017, 8.508, -8.027], [-4.015, 4.249, -8.034], [-0.013, 9.93, -8.034], [4.019, 4.265, -8.034], [1.999, 8.526, -8.02], [0.01, 4.246, -8.018], [2.007, 7.095, -6.02], [-2.007, 7.095, -6.02], [6.02, 7.095, -6.02], [-6.02, 7.095, -6.02], [-4.013, 5.676, -6.02], [0.0, 0.0, -6.02], [0.0, 5.676, -6.02], [4.013, 5.676, -6.02], [-4.013, 4.257, -4.013], [0.0, 9.932, -4.013], [0.0, 4.257, -4.013], [4.013, 4.257, -4.013], [-2.007, 8.514, -4.013], [2.007, 2.838, -4.013], [2.007, 8.514, -4.013], [-2.007, 2.838, -4.013], [-2.007, 7.095, -2.007], [-6.02, 7.095, -2.007], [2.007, 7.095, -2.007], [6.02, 7.095, -2.007], [-8.027, 5.676, -2.007], [4.013, 5.676, -2.007], [-4.013, 5.676, -2.007], [0.0, 5.676, -2.007], [0.0, 9.932, 0.0], [4.013, 4.257, 0.0], [-4.013, 4.257, 0.0], [0.0, 4.257, 0.0], [2.007, 2.838, 0.0], [-2.007, 2.838, 0.0], [-2.007, 8.514, 0.0], [2.007, 8.514, 0.0], [-6.02, 7.095, 2.007], [6.02, 7.095, 2.007], [-2.007, 7.095, 2.007], [2.007, 7.095, 2.007], [4.013, 5.676, 2.007], [0.0, 5.676, 2.007], [-8.027, 5.676, 2.007], [-4.013, 5.676, 2.007], [4.013, 4.257, 4.013], [0.0, 4.257, 4.013], [0.0, 9.932, 4.013], [-4.013, 4.257, 4.013], [-2.007, 2.838, 4.013], [2.007, 8.514, 4.013], [2.007, 2.838, 4.013], [-2.007, 8.514, 4.013], [6.02, 7.095, 6.02], [2.007, 7.095, 6.02], [-6.02, 7.095, 6.02], [-2.007, 7.095, 6.02], [0.0, 5.676, 6.02], [-4.013, 5.676, 6.02], [4.013, 5.676, 6.02], [0.0, 0.0, 6.02], [0.009, 9.922, 8.019], [-4.006, 4.267, 8.033], [1.998, 2.852, 8.019], [4.01, 4.251, 8.034], [-0.013, 4.258, 8.034], [-2.016, 2.834, 8.029], [2.018, 8.515, 8.034], [-2.003, 8.521, 8.036], [8.019, 5.691, 10.008], [-6.007, 7.09, 10.011], [5.996, 7.066, 10.024], [-3.987, 5.71, 10.032], [0.002, 5.672, 10.048], [1.998, 7.095, 10.043], [3.976, 5.652, 10.06], [-1.968, 7.127, 10.068], [0.111, 10.046, 12.053], [-2.031, 2.776, 12.016], [-3.998, 4.318, 12.021], [1.905, 2.73, 12.067], [2.03, 8.455, 12.079], [-0.018, 4.319, 12.094], [4.054, 4.334, 12.154], [-2.034, 8.455, 12.163], [2.802, 3.274, 14.607], [-0.731, 9.592, 14.616], [1.038, 0.76, 14.608], [-1.66, 2.64, 14.714], [-4.3, 4.553, 14.73], [4.581, 5.77, 14.683], [-2.51, 7.096, 14.706], [1.935, 7.697, 14.756], [0.132, 5.17, 14.748], [6.806, 6.119, 14.877], [-4.734, 6.747, 14.875], [2.332, 5.5, 14.892], [-0.263, 7.364, 14.889], [-2.083, 4.874, 14.914], [4.15, 7.994, 14.915], [1.525, 9.917, 14.938], [0.548, 2.95, 14.949], [5.05, 3.6, 14.976], [1.036, 0.758, 16.981], [6.832, 6.12, 17.088], [-4.763, 6.756, 17.09], [2.374, 5.487, 17.117], [4.597, 5.798, 17.01], [-0.3, 7.384, 17.116], [1.481, 9.902, 17.101], [4.158, 8.01, 17.121], [0.589, 2.964, 17.103], [-2.083, 4.857, 17.124], [5.049, 3.596, 17.098], [-2.526, 7.071, 17.015], [-0.744, 9.595, 17.024], [2.814, 3.278, 17.024], [-1.645, 2.642, 17.045], [-4.311, 4.553, 17.048], [0.142, 5.172, 17.048], [1.932, 7.696, 17.051], [4.159, 8.012, 19.43], [-2.083, 4.857, 19.423], [-0.3, 7.382, 19.423], [6.835, 6.114, 19.399], [0.591, 2.966, 19.415], [2.374, 5.483, 19.415], [1.483, 9.908, 19.408], [-4.763, 6.75, 19.405], [5.048, 3.6, 19.412], [1.036, 0.762, 19.368], [2.82, 3.281, 19.374], [4.6, 5.808, 19.357], [-4.311, 4.541, 19.363], [-2.529, 7.065, 19.35], [-0.743, 9.585, 19.375], [-1.643, 2.649, 19.362], [0.141, 5.172, 19.36], [1.928, 7.696, 19.353], [-1.636, 2.65, 21.64], [0.146, 5.168, 21.634], [1.929, 7.694, 21.622], [1.036, 0.758, 21.626], [2.819, 3.286, 21.639], [4.606, 5.802, 21.629], [-4.316, 4.541, 21.621], [-2.532, 7.063, 21.609], [-0.747, 9.592, 21.625], [-4.756, 6.751, 21.684], [5.054, 3.592, 21.688], [6.835, 6.119, 21.667], [-2.089, 4.86, 21.679], [-0.301, 7.379, 21.692], [1.485, 9.904, 21.682], [0.592, 2.963, 21.676], [2.371, 5.49, 21.669], [4.157, 8.01, 21.69]]}}], "notes_on_the_results": {"notes": ["at hole barriers under 0.02 eV the Fermi level is inside r²SCAN's own valence band, whose holes may hold the barrier up"]}, "run_times": ["structure search with the learned potential PET-MAD, 6 runs (92 to 219 atoms): 485 to 794 s each on 16 vCPUs (AMD EPYC, Intel Xeon).", "r²SCAN relaxation in our DFT code (212 atoms): 308 s on 60 vCPUs (AMD EPYC).", "r²SCAN single point in our DFT code (212 atoms): 1,272 s on 60 vCPUs (AMD EPYC)."]}